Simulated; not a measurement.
{"material": "Ca₃Au on Si(001)", "family": "metallic compounds on silicon and germanium", "design": {"semiconductor": "Si", "face": "(001)", "contact": "Ca3Au"}, "name": "Ca₃Au on Si(001)", "semiconductor": "Si", "semiconductor_face": "(001)", "contact": "Ca3Au", "contact_structure": "relaxed from COD 1510066", "contact_space_group": "Pnma", "spin": "none, so any magnetic order is left out", "terminating_element": null, "segregated_element": null, "method": "Periodic cells of alternating semiconductor and contact, each with two interfaces and its own orientation of the contact, which takes the strain. The learned potential PET-MAD chose each cell's endings and arrangement. Our DFT code then relaxed all but the semiconductor's middle in r²SCAN (PAW, 480 eV). A barrier joins r²SCAN's Fermi level to the bulk's HSE06 band edges through the electrostatic potential in that middle, with spin–orbit coupling in the valence edge. It and the interface energy are means of the cell's two interfaces. The interface energy is against the bulk semiconductor and the strained contact, whose strain energy is the learned potential's, at the chemical potentials given, which are in the middle of any range that is left free, and against the pure element for any added atoms. That with no reservoir has each cell at the potentials that favour it least, of those that the two crystals allow. A relaxation has settled once its forces are under 0.12 eV/Å and the next step promises under 0.03 eV, or once they are under 0.35 eV/Å and two steps have gained under 0.03 eV.", "check_against_measurements": {"summary": "This method failed its comparison with measurements on such contacts. Against published barriers of 12 compound contacts on Si and Ge, half of them sputtered nitrides and most with one reading, it was 0.30 eV off (root mean square). The difference between two contacts was 0.36 eV off, which is worse than the 0.26 eV of predicting none, and had the right sign in only 7 of 18 pairs that differ by 0.2 eV or more. Three of the nitrides, including the worst miss, had an amorphous layer at the interface, which the calculation lacks, but it fails without them too. SiGe and interface energies are unchecked. So these values are this method's, and aren't known to be a real contact's.", "properties": {}}, "notes": ["every interface is clean and at 0 K; the search lets the outer 3 to 4 Å of each crystal mix, which for a reactive metal can take up most or all of the contact, as that may be only 11 Å thick", "the search is short and can miss the lowest arrangement, and the barriers have no image lowering or band bending", "the k-mesh is shifted to leave out the zone's centre, so states at a band's very edge aren't sampled; a negative barrier means that the Fermi level lies in the band, and its size is rough", "VASP supplied the band edges' small steps from the k-mesh to the true extrema, and the spin–orbit shift"], "caution": "Some of these results are doubtful; see the notes after them.", "electron_barrier_eV": 0.13, "hole_barrier_eV": 0.99, "hse06_band_gap_eV": 1.12, "interface_energy_J_per_m2": -0.39, "interface_energy_with_no_reservoir_J_per_m2": -0.39, "values_are": "means over the cells", "cells_without_a_result": 0, "barrier_standard_error_eV": 0.14, "barrier_standard_error_is": "from the 0.14 eV by which such a contact's cells usually scatter", "chemical_potentials_against_the_elements_eV": {"Si": 0.0, "Ca": -0.33, "Au": -1.0}, "cells": [{"contact_face": "(011)", "contact_strains_percent": [-1.1, -4.2], "area_angstrom2": 88.8, "formula": "Au11Ca33Si110", "electron_barrier_eV": 0.13, "hole_barrier_eV": 0.99, "interface_energy_J_per_m2": -0.39, "k_mesh": [4, 2, 1], "largest_force_eV_per_angstrom": 0.053, "relaxation_settled": true, "thickest_mixed_layer_angstrom": 1.7, "contact_atoms": 44, "contact_atoms_over_3.6_angstrom_from_the_semiconductors": 19, "structure_from_the_learned_potential": {"lattice_angstrom": [[7.693, 0.0, 0.0], [0.0, 11.539, 0.0], [-1.601, 0.206, 39.403]], "species": ["Au", "Ca", "Au", "Ca", "Au", "Ca", "Si", "Ca", "Ca", "Ca", "Ca", "Ca", "Si", "Si", "Si", "Si", "Si", "Si", "Si", "Si", "Si", "Si", "Si", "Si", "Si", "Si", "Si", "Si", "Si", "Si", "Si", "Si", "Si", "Si", "Si", "Si", "Si", "Si", "Si", "Si", "Si", "Si", "Si", "Si", "Si", "Si", "Si", "Si", "Si", "Si", "Si", "Si", "Si", "Si", "Si", "Si", "Si", "Si", "Si", "Si", "Si", "Si", "Si", "Si", "Si", "Si", "Si", "Si", "Si", "Si", "Si", "Si", "Si", "Si", "Si", "Si", "Si", "Si", "Si", "Si", "Si", "Si", "Si", "Si", "Si", "Si", "Si", "Si", "Si", "Si", "Si", "Si", "Si", "Si", "Si", "Si", "Si", "Si", "Si", "Si", "Si", "Si", "Si", "Si", "Si", "Si", "Si", "Si", "Si", "Si", "Si", "Si", "Si", "Si", "Si", "Si", "Si", "Si", "Si", "Si", "Ca", "Ca", "Ca", "Ca", "Ca", "Si", "Au", "Ca", "Ca", "Au", "Ca", "Ca", "Ca", "Ca", "Au", "Au", "Ca", "Ca", "Ca", "Ca", "Au", "Au", "Ca", "Ca", "Ca", "Ca", "Ca", "Ca", "Ca", "Ca", "Au", "Au", "Ca", "Ca"], "cartesian_positions_angstrom": [[2.173, 0.069, -14.143], [0.034, 2.026, -13.516], [7.427, 10.245, -13.483], [3.863, 2.313, -13.294], [0.152, 5.566, -12.861], [1.918, 8.173, -12.941], [3.726, 5.654, -12.639], [5.877, 7.796, -12.482], [5.772, 11.261, -11.154], [5.821, 4.157, -11.062], [1.91, 11.288, -11.165], [1.876, 4.105, -10.987], [7.684, 1.889, -10.358], [3.815, 6.492, -10.282], [3.856, 1.905, -10.33], [3.833, 8.974, -10.256], [0.028, 6.499, -10.236], [0.027, 8.977, -10.191], [1.92, 1.909, -8.899], [5.777, 1.917, -8.898], [5.77, 5.964, -8.863], [5.762, 9.462, -8.833], [1.922, 5.967, -8.832], [1.946, 9.467, -8.816], [5.773, 3.896, -7.577], [1.924, 3.889, -7.568], [5.774, 11.507, -7.55], [1.93, 11.509, -7.542], [5.76, 7.698, -7.339], [1.933, 7.707, -7.32], [3.853, -0.015, -6.158], [3.852, 3.866, -6.175], [3.851, 7.693, -6.035], [0.003, -0.019, -6.161], [-0.001, 3.868, -6.172], [-0.005, 7.691, -6.047], [3.846, 1.923, -4.76], [3.846, 5.77, -4.76], [3.846, 9.616, -4.76], [0.0, 1.923, -4.76], [0.0, 5.77, -4.76], [0.0, 9.616, -4.76], [5.77, 9.616, -3.4], [5.77, 1.923, -3.4], [5.77, 5.77, -3.4], [1.923, 9.616, -3.4], [1.923, 1.923, -3.4], [1.923, 5.77, -3.4], [5.77, 11.539, -2.04], [5.77, 3.846, -2.04], [5.77, 7.693, -2.04], [1.923, 11.539, -2.04], [1.923, 3.846, -2.04], [1.923, 7.693, -2.04], [0.0, 7.693, -0.68], [0.0, 0.0, -0.68], [0.0, 3.846, -0.68], [3.846, 7.693, -0.68], [3.846, 0.0, -0.68], [3.846, 3.846, -0.68], [0.0, 9.616, 0.68], [0.0, 1.923, 0.68], [0.0, 5.77, 0.68], [3.846, 9.616, 0.68], [3.846, 1.923, 0.68], [3.846, 5.77, 0.68], [1.923, 5.77, 2.04], [1.923, 9.616, 2.04], [1.923, 1.923, 2.04], [5.77, 5.77, 2.04], [5.77, 9.616, 2.04], [5.77, 1.923, 2.04], [1.923, 7.693, 3.4], [1.923, 11.539, 3.4], [1.923, 3.846, 3.4], [5.77, 7.693, 3.4], [5.77, 11.539, 3.4], [5.77, 3.846, 3.4], [3.846, 3.846, 4.76], [3.846, 7.693, 4.76], [3.846, 0.0, 4.76], [0.0, 3.846, 4.76], [0.0, 7.693, 4.76], [0.0, 0.0, 4.76], [3.845, 5.769, 6.157], [3.843, 9.597, 6.108], [3.841, 1.94, 6.101], [7.692, 5.77, 6.16], [7.692, 9.598, 6.109], [7.697, 1.94, 6.099], [5.77, 1.974, 7.432], [5.766, 9.56, 7.455], [1.921, 1.96, 7.456], [1.922, 9.566, 7.464], [5.766, 5.766, 7.547], [1.924, 5.76, 7.553], [5.767, 0.007, 8.669], [1.917, 11.535, 8.718], [5.77, 3.824, 8.907], [1.92, 3.818, 8.923], [1.921, 7.7, 8.927], [5.765, 7.696, 8.928], [7.664, 0.001, 9.992], [3.867, 0.028, 9.989], [7.682, 3.813, 10.3], [3.853, 3.803, 10.295], [-0.003, 7.683, 10.314], [3.843, 7.708, 10.319], [7.669, 9.767, 11.489], [7.659, 1.757, 11.517], [3.869, 9.822, 11.502], [3.847, 1.756, 11.544], [3.853, 5.723, 11.678], [0.004, 5.733, 11.701], [1.885, 10.31, 12.792], [1.881, 1.28, 12.861], [5.774, 1.246, 12.933], [5.82, 10.305, 12.942], [5.773, 5.74, 13.15], [1.933, 5.679, 13.161], [3.811, 7.95, 13.632], [0.191, 7.98, 13.865], [7.681, 3.56, 13.999], [3.833, 3.552, 13.995], [3.614, 11.432, 14.892], [5.83, 9.493, 15.29], [5.649, 1.849, 15.548], [0.297, 0.092, 15.332], [5.554, 6.533, 16.183], [2.976, 8.732, 16.333], [1.951, 5.879, 16.605], [5.321, 11.242, 17.722], [6.654, 3.387, 17.769], [8.012, 8.913, 17.816], [2.403, 11.097, 17.929], [4.384, 5.2, 18.629], [2.888, 2.562, 17.984], [3.813, 8.252, 19.08], [6.837, 6.301, 20.056], [7.983, 0.451, 19.821], [6.214, 9.57, 20.43], [0.656, 3.438, 20.174], [2.651, 5.406, 21.026], [3.775, 11.527, 20.835], [5.591, 3.225, 21.364], [1.147, 8.83, 22.036], [1.439, 2.179, 22.774], [5.054, 8.054, 22.909], [6.388, 11.346, 23.122], [7.944, 5.484, 24.154], [2.472, 7.549, 24.441], [4.192, 1.902, 23.621], [3.121, 10.695, 24.584], [4.138, 5.006, 24.534]]}, "structure_relaxed_in_r2scan": {"lattice_angstrom": [[7.693, 0.0, 0.0], [0.0, 11.539, 0.0], [-1.605, 0.158, 39.43]], "species": ["Au", "Ca", "Au", "Ca", "Au", "Ca", "Si", "Ca", "Ca", "Ca", "Ca", "Ca", "Si", "Si", "Si", "Si", "Si", "Si", "Si", "Si", "Si", "Si", "Si", "Si", "Si", "Si", "Si", "Si", "Si", "Si", "Si", "Si", "Si", "Si", "Si", "Si", "Si", "Si", "Si", "Si", "Si", "Si", "Si", "Si", "Si", "Si", "Si", "Si", "Si", "Si", "Si", "Si", "Si", "Si", "Si", "Si", "Si", "Si", "Si", "Si", "Si", "Si", "Si", "Si", "Si", "Si", "Si", "Si", "Si", "Si", "Si", "Si", "Si", "Si", "Si", "Si", "Si", "Si", "Si", "Si", "Si", "Si", "Si", "Si", "Si", "Si", "Si", "Si", "Si", "Si", "Si", "Si", "Si", "Si", "Si", "Si", "Si", "Si", "Si", "Si", "Si", "Si", "Si", "Si", "Si", "Si", "Si", "Si", "Si", "Si", "Si", "Si", "Si", "Si", "Si", "Si", "Si", "Si", "Si", "Si", "Ca", "Ca", "Ca", "Ca", "Ca", "Si", "Au", "Ca", "Ca", "Au", "Ca", "Ca", "Ca", "Ca", "Au", "Au", "Ca", "Ca", "Ca", "Ca", "Au", "Au", "Ca", "Ca", "Ca", "Ca", "Ca", "Ca", "Ca", "Ca", "Au", "Au", "Ca", "Ca"], "cartesian_positions_angstrom": [[2.144, 0.09, -14.156], [0.017, 2.039, -13.536], [7.415, 10.19, -13.528], [3.836, 2.359, -13.305], [0.147, 5.594, -12.867], [1.926, 8.162, -12.915], [3.734, 5.627, -12.64], [5.86, 7.808, -12.5], [5.791, 11.281, -11.191], [5.824, 4.131, -11.058], [1.916, 11.294, -11.184], [1.866, 4.094, -10.978], [7.69, 1.873, -10.364], [3.823, 6.492, -10.319], [3.853, 1.884, -10.335], [3.832, 8.97, -10.255], [0.023, 6.509, -10.242], [0.033, 8.957, -10.2], [1.92, 1.9, -8.892], [5.777, 1.911, -8.9], [5.771, 5.957, -8.87], [5.765, 9.464, -8.856], [1.925, 5.971, -8.844], [1.945, 9.474, -8.822], [5.771, 3.888, -7.573], [1.924, 3.886, -7.57], [5.77, 11.511, -7.552], [1.93, 11.513, -7.534], [5.761, 7.702, -7.36], [1.934, 7.711, -7.332], [3.853, -0.014, -6.157], [3.849, 3.864, -6.177], [3.854, 7.694, -6.039], [-0.001, -0.019, -6.162], [-0.001, 3.865, -6.176], [-0.006, 7.691, -6.054], [3.846, 1.923, -4.76], [3.846, 5.77, -4.76], [3.846, 9.616, -4.76], [0.0, 1.923, -4.76], [0.0, 5.77, -4.76], [0.0, 9.616, -4.76], [5.77, 9.616, -3.4], [5.77, 1.923, -3.4], [5.77, 5.77, -3.4], [1.923, 9.616, -3.4], [1.923, 1.923, -3.4], [1.923, 5.77, -3.4], [5.77, 11.539, -2.04], [5.77, 3.846, -2.04], [5.77, 7.693, -2.04], [1.923, 11.539, -2.04], [1.923, 3.846, -2.04], [1.923, 7.693, -2.04], [0.0, 7.693, -0.68], [0.0, 0.0, -0.68], [0.0, 3.846, -0.68], [3.846, 7.693, -0.68], [3.846, 0.0, -0.68], [3.846, 3.846, -0.68], [0.0, 9.616, 0.68], [0.0, 1.923, 0.68], [0.0, 5.77, 0.68], [3.846, 9.616, 0.68], [3.846, 1.923, 0.68], [3.846, 5.77, 0.68], [1.923, 5.77, 2.04], [1.923, 9.616, 2.04], [1.923, 1.923, 2.04], [5.77, 5.77, 2.04], [5.77, 9.616, 2.04], [5.77, 1.923, 2.04], [1.923, 7.693, 3.4], [1.923, 11.539, 3.4], [1.923, 3.846, 3.4], [5.77, 7.693, 3.4], [5.77, 11.539, 3.4], [5.77, 3.846, 3.4], [3.846, 3.846, 4.76], [3.846, 7.693, 4.76], [3.846, 0.0, 4.76], [0.0, 3.846, 4.76], [0.0, 7.693, 4.76], [0.0, 0.0, 4.76], [3.842, 5.77, 6.156], [3.84, 9.597, 6.108], [3.839, 1.939, 6.101], [7.691, 5.771, 6.158], [7.69, 9.598, 6.106], [7.696, 1.939, 6.098], [5.769, 1.979, 7.433], [5.765, 9.558, 7.456], [1.918, 1.959, 7.458], [1.917, 9.564, 7.463], [5.764, 5.772, 7.545], [1.92, 5.765, 7.553], [5.763, 0.009, 8.67], [1.91, 11.53, 8.721], [5.767, 3.831, 8.903], [1.915, 3.822, 8.917], [1.915, 7.702, 8.93], [5.762, 7.698, 8.933], [7.655, 0.014, 10.007], [3.861, 0.034, 9.998], [7.68, 3.827, 10.294], [3.848, 3.815, 10.283], [-0.007, 7.683, 10.319], [3.836, 7.706, 10.317], [7.652, 9.777, 11.5], [7.639, 1.771, 11.524], [3.859, 9.828, 11.508], [3.85, 1.768, 11.539], [3.849, 5.722, 11.672], [-0.003, 5.733, 11.707], [1.875, 10.336, 12.797], [1.879, 1.277, 12.841], [5.758, 1.268, 12.955], [5.8, 10.326, 12.98], [5.763, 5.719, 13.153], [1.932, 5.681, 13.176], [3.806, 7.949, 13.633], [0.153, 7.97, 13.856], [7.664, 3.578, 14.02], [3.821, 3.548, 14.014], [3.605, 11.451, 14.915], [5.818, 9.486, 15.302], [5.633, 1.886, 15.625], [0.295, 0.131, 15.336], [5.559, 6.493, 16.187], [3.067, 8.732, 16.34], [1.969, 5.886, 16.6], [5.342, 11.266, 17.721], [6.689, 3.4, 17.815], [8.043, 8.932, 17.799], [2.384, 11.129, 17.892], [4.4, 5.203, 18.671], [2.948, 2.559, 18.032], [3.829, 8.262, 19.089], [6.845, 6.299, 20.063], [8.012, 0.434, 19.825], [6.238, 9.566, 20.452], [0.656, 3.433, 20.227], [2.659, 5.408, 21.049], [3.797, 11.522, 20.843], [5.58, 3.23, 21.383], [1.178, 8.837, 22.05], [1.45, 2.154, 22.786], [5.055, 8.052, 22.949], [6.367, 11.323, 23.147], [7.941, 5.478, 24.17], [2.468, 7.57, 24.443], [4.189, 1.895, 23.641], [3.095, 10.694, 24.605], [4.138, 5.004, 24.567]]}}], "notes_on_the_results": {"notes": ["in its cell the two crystals have mixed, so the interface isn't abrupt: the barrier there is that of the mixed layer found, and not of the contact's own crystal and face, and the interface energy includes the heat of that reaction, as far as this thin cell and short search let it go"]}, "run_times": ["structure search with the learned potential PET-MAD (154 atoms): 637 s on 16 vCPUs (AMD EPYC).", "r²SCAN relaxation in our DFT code (154 atoms): 114 s on 16 vCPUs (AMD EPYC).", "r²SCAN single point in our DFT code (154 atoms): 239 s on 16 vCPUs (AMD EPYC)."]}